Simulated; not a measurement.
{"formula": "HfP2", "space_group": "Pnma", "property": "Seebeck coefficient against doping and temperature", "of": {"carriers": "electrons"}, "method": {"name": "Boltzmann equation at a constant relaxation time, on HSE06's bands with spin–orbit coupling, as our own script fitted them to its levels and r²SCAN's", "program": "The DFT code and BoltzTraP2 26.3.1", "known_error": "In our tests on five undoped semimetals at 300 K, it had the wrong sign in two, and missed the measured coefficients by 8 to 79 μV/K, while it gave another, Fe₂VAl, a false gap of about 1 eV. In later tests with the DFT code on ScAs and WSi₂, whose bands overlap by over 1 eV, it had the right signs, and missed their small coefficients by up to 7 μV/K. Our only test on a doped crystal whose bands overlap by over 0.1 eV in r²SCAN was Cu₃SbSe₄, which is really a semiconductor, and there it missed measured coefficients by up to 370 μV/K. Our checks add no k-points between the lines that a note describes, so a value can occasionally be off by several times what they show, above all where many bands cross near an edge, as in a supercell."}, "notes": ["Each mass is that of one parabolic band with as many electrons and the same conductivity or Seebeck coefficient. Those are of the electrons alone, and count the undoped crystal's own among them.", "The values without an axis are for grains of all orientations side by side.", "While one sign of carrier conducts, the coefficient depends on how the relaxation time changes with energy, and not on its length. The second set of values has scattering in proportion to the density of states, which in doped crystals missed measurements by more, nearly always falling short, and sometimes had the wrong sign. Among undoped semimetals it had the measured sign in CoSi, NbP, NbAs, TaAs and ScAs, but on r²SCAN's bands not in Fe₂VAl.", "Doping only moves the Fermi level in the static crystal's bands, which is crude at 10²¹ per cm³. Phonon drag and polarons are left out, and whether the crystal can be so doped or so heated isn't calculated.", "The remaining notes are on the crystal's structure and ground state.", "A real form can lie above another if it is made at high pressure or temperature. DFT can also misrank two forms, as r²SCAN puts rutile above anatase, and hcp Co above bcc."], "caution": "Some of these results are doubtful; see the notes after them.", "structure": {"cell": {"a": 6.474, "b": 3.506, "c": 8.672}, "sites": [["Hf", "4c", 0.2207, 0.25, 0.1634], ["P", "4c", 0.0932, 0.25, 0.8558], ["P", "4c", 0.1088, 0.25, 0.4607]], "relaxed_in": "r²SCAN", "starting_structure": "a calculated one from the Materials Project"}, "values": {"net_doping_per_cm3": [1e+18, 1e+19, 1e+20, 1e+21], "seebeck_coefficient_microvolt_per_K": {"300 K": [1, 1, 0, -6], "600 K": [2, 2, 1, -17], "900 K": [1, 0, -2, -29]}, "seebeck_coefficient_with_scattering_by_density_of_states_microvolt_per_K": {"300 K": [-6, -7, -9, -4], "600 K": [-3, -3, -6, -1], "900 K": [6, 6, 3, 0]}, "seebeck_coefficient_by_axis_microvolt_per_K": {"a": {"300 K": [-20, -20, -18, -8], "600 K": [-36, -36, -34, -21], "900 K": [-48, -48, -46, -34]}, "b": {"300 K": [33, 33, 32, 10], "600 K": [54, 55, 55, -4], "900 K": [61, 61, 60, -17]}, "c": {"300 K": [-3, -3, -5, -9], "600 K": [-1, -2, -5, -18], "900 K": [0, 0, -4, -26]}}, "conductivity_over_relaxation_time_1e18_per_ohm_m_s": {"300 K": [76, 76, 76, 80], "600 K": [78, 78, 78, 83], "900 K": [81, 81, 81, 88]}, "conductivity_over_relaxation_time_by_axis_1e18_per_ohm_m_s": {"a": {"300 K": [110, 110, 120, 150], "600 K": [110, 110, 110, 150], "900 K": [110, 110, 110, 150]}, "b": {"300 K": [79, 79, 73, 37], "600 K": [82, 82, 77, 47], "900 K": [87, 87, 83, 61]}, "c": {"300 K": [40, 40, 40, 52], "600 K": [42, 42, 43, 51], "900 K": [45, 45, 45, 52]}}, "undoped_seebeck_coefficient_microvolt_per_K": {"300 K": 1, "600 K": 2, "900 K": 1}, "undoped_seebeck_coefficient_with_scattering_by_density_of_states_microvolt_per_K": {"300 K": -6, "600 K": -3, "900 K": 6}, "undoped_seebeck_coefficient_by_axis_microvolt_per_K": {"a": {"300 K": -20, "600 K": -36, "900 K": -48}, "b": {"300 K": 33, "600 K": 54, "900 K": 61}, "c": {"300 K": -2, "600 K": -1, "900 K": 0}}, "undoped_conductivity_over_relaxation_time_1e18_per_ohm_m_s": {"300 K": 76, "600 K": 78, "900 K": 81}, "undoped_conductivity_over_relaxation_time_by_axis_1e18_per_ohm_m_s": {"a": {"300 K": 110, "600 K": 110, "900 K": 110}, "b": {"300 K": 79, "600 K": 82, "900 K": 87}, "c": {"300 K": 40, "600 K": 42, "900 K": 45}}, "undoped_carriers_of_each_sign_per_cm3": {"300 K": 3.9e+20, "600 K": 4.2e+20, "900 K": 4.7e+20}, "fermi_level_above_the_conduction_band_bottom_eV": {"300 K": [0.24, 0.24, 0.26, 0.43], "600 K": [0.25, 0.25, 0.26, 0.43], "900 K": [0.25, 0.25, 0.26, 0.42]}, "conductivity_mass_in_electron_masses": {"300 K": [0.34, 0.34, 0.36, 0.41], "600 K": [0.35, 0.35, 0.36, 0.42], "900 K": [0.37, 0.37, 0.38, 0.44]}, "seebeck_mass_in_electron_masses": {"300 K": [0.75, 0.75, 0.77, 0.72], "600 K": [0.79, 0.79, 0.8, 0.81], "900 K": [0.82, 0.82, 0.82, 0.9]}, "highest_power_factor_over_relaxation_time_1e10_W_per_m_K2_s": {"300 K": null, "600 K": 2.4, "900 K": 7.3}, "doping_at_that_power_factor_per_cm3": {"300 K": null, "600 K": 1e+21, "900 K": 1e+21}, "seebeck_coefficient_at_that_power_factor_microvolt_per_K": {"300 K": null, "600 K": -17, "900 K": -29}, "overlap_of_these_bands_eV": 0.48}, "ground_state": {"method": "r²SCAN", "program": "dft", "energy_above_hull_meV_per_atom": 6, "magnetic_order": "none"}, "notes_on_the_results": {"notes": ["The bands are r²SCAN's, corrected by a fit to HSE06's own levels at 54 k-points. Near the edges the fit misses a point that is left out of it by about 20 meV, on average.", "The bands have an overlap of 0.48 eV, against an overlap of 0.46 eV in r²SCAN with spin–orbit coupling. A narrow gap or an overlap can change much with the method, and these results with it. HSE06 was made self-consistent on a thin k-mesh, which can widen a narrow gap by about 0.05 eV.", "Within 0.3 eV of their bottom, the conduction bands have minima at Γ (one valley) and at a point near k = (0, 0.19, 0.04) (2 valleys, 0.08 eV higher). Here k is in the reciprocal axes of the conventional cell. Valleys with a barrier of under 15 meV between them count as one. Where two bands cross, the interpolation can make the crossing look like a valley.", "The sums count the calculated bands' states within 1.2 eV of the band edges, with BoltzTraP2's limit on the Fermi function's argument (fd._FD_XMAX) set to 60. For the second set, our script finds the mean squared velocity at each energy in bins of 0.005 meV, on up to eight randomly shifted k-meshes.", "BoltzTraP2 interpolated the bands from 1,548 k-points that symmetry leaves distinct, and misses further points near the edges by about 3 meV. The crystal's lattice planes lie up to 8.7 Å apart, so each k-point near a band edge was put on a line of 12 across the zone, at right angles to those planes. As a check, the sums were repeated with lines of half as many, and with a Fourier series that is smoother from one line to the next, and on a coarser mesh of the interpolated bands, each time with other random shifts. That changes the given tables of Seebeck coefficients and conductivities by 4% or less, with a coefficient's size taken as at least 86 μV/K and at most 500. Any that it changes by over 5%, or doesn't give, is null, as is an axis's coefficient wherever its conductivity is. So is any mass or power factor that rests on one, or itself changes by over 10%, or whose best doping isn't settled.", "If the real crystal has a gap, even HSE06 may leave it too narrow or closed, since the structure was relaxed without one, which can move the bonds that set it.", "The undoped crystal's own electrons and holes change the coefficient by 10 μV/K or more up to 10²¹ per cm³ at 300 K, up to 10²¹ at 600 K and up to 10²¹ at 900 K, and the second set's often at heavier doping and lower temperature too. Those values, of which some even have their sign reversed, hang on the overlap, and on giving electrons and holes the same relaxation time.", "The undoped values hang on the overlap, and the coefficient above all on the assumption that electrons and holes have the same relaxation time. At 300 and 600 K the two sets disagree even in its sign, so the bands alone don't settle it.", "The highest power factor is sought among the dopings of 10¹⁷ to 10²¹ per cm³ that give the coefficient the carriers' own sign, and leave the Fermi level within 0.5 eV of the overlap. At 600 and 900 K it is still rising at one of those limits. At 600 and 900 K its coefficient is under 100 μV/K in size, so the carriers' own conduction of heat would leave a poor thermoelectric.", "The remaining notes are on the crystal's structure and ground state.", "The crystal lies 6 meV per atom above another structure of this formula, one from Alexandria in space group I4/mcm."]}, "run_times": {"this_property": ["r²SCAN+SOC single point with band energies, 21 runs (12 atoms, 270 k-points): from 24 s (bands at 12 k-points) to 1.7 min (bands at 98 k-points) on 16 vCPUs, summing to 17 min.", "Gaussian-process model of a hybrid's correction to the bands, 4 runs: 2 to 3 s each on 4 vCPUs (AMD EPYC), summing to 9 s.", "HSE06+SOC single point with band energies, 4 runs (12 atoms, 30 k-points, light settings): from 7.8 min (bands at 9 k-points) to 13 min (bands at 12 k-points) on 16 vCPUs (AMD EPYC), summing to 39 min.", "BoltzTraP2, band interpolation and Boltzmann transport, 4 runs (12 atoms, 10 bands): from 50 s to 2.5 min (both of those: 1,548 irreducible k-points) on 4 vCPUs (Intel Xeon), summing to 6.3 min.", "BoltzTraP2, band interpolation and search for valleys (12 atoms, 10 bands, 677 irreducible k-points): 29 s on 4 vCPUs (Intel Xeon).", "Together these used 16 vCPU-hours."]}}